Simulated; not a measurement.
{"formula": "Sc2Ni3Rh3", "space_group": "Pmmm", "property": "Bader charges", "method": {"name": "r²SCAN, with Bader's analysis of the density", "program": "our DFT code", "known_error": "In our tests on over 100 crystals, our DFT code's and VASP's mean charges of an element differed by 0.01 e in the median, and by about 0.3 e at most, in perchlorates, where our DFT code's match a calculation with all the electrons."}, "notes": ["Sites are numbered by element in the order of the structure's list, and are given only where an element's atoms differ by 0.05 e or more.", "A Bader charge is not an oxidation state: in a salt it's usually smaller, and in an alloy it also counts how the atoms share the space.", "Our own script averages the atoms' charges, and gives any maximum of the density on a bond between two like atoms of a non-metal or metalloid to those atoms.", "Electrons between the atoms, as in an electride, count as an atom's unless the density has a maximum there.", "The remaining notes are on the crystal's structure and ground state.", "r²SCAN can give a metal moments that are too large, or that the real one lacks, and can choose the wrong order."], "structure": {"cell": {"a": 3.831, "b": 3.883, "c": 7.393}, "sites": [["Sc", "2q", 0, 0, 0.248], ["Ni", "1e", 0, 0.5, 0], ["Ni", "2t", 0.5, 0.5, 0.2436], ["Rh", "1b", 0.5, 0, 0], ["Rh", "1d", 0.5, 0, 0.5], ["Rh", "1g", 0, 0.5, 0.5]], "relaxed_in": "r²SCAN", "starting_structure": "a calculated one from the Alexandria database"}, "values": {"mean_charges_e": {"Sc": 1.56, "Ni": -0.28, "Rh": -0.76}, "charges_of_unlike_sites_e": {"Ni1": -0.36, "Ni2": -0.24, "Rh1": -0.87, "Rh2": -0.7, "Rh3": -0.7}, "mean_basin_volumes_Å3": {"Sc": 9.2, "Ni": 13.1, "Rh": 17.4}}, "ground_state": {"method": "r²SCAN", "program": "our DFT code", "energy_above_hull_meV_per_atom": 55, "magnetic_order": "ferromagnetic"}, "run_times": {"this_property": ["Our DFT code, r²SCAN single point with Bader charges (8 atoms, 800 k-points, spin-polarised): 44 s on 16 vCPUs (AMD EPYC)."]}}